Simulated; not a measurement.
{"formula": "Pu2Pt2Sn", "space_group": "P4/mbm", "property": "relaxed structure and formation energy", "method": {"name": "r²SCAN", "program": "dft", "known_error": "On compounds of Pa to Cm in our tests, with or without rVV10, it missed over 50 measured formation enthalpies by 0.07 to 0.08 eV per atom and 147 volumes by 2.2% on average."}, "notes": ["A learned potential took the relaxation's first steps, and DFT finished it. No distortion of lower symmetry was looked for, except any that an order of spins or orbitals brings, so the crystal may be unstable against one.", "The values with spin–orbit coupling rest on a further run, with no atom moved and the spins started along c. All the others leave it out. With Pa to Cm we haven't tested the coupling's effect on the formation energy against measurement, and it can differ much between functionals and between programs.", "The hull is built from a list of measured and predicted phases of these elements, in the same method. Most of those were relaxed by a learned potential and then loosely by DFT, which in a few left the potential's cell as it was.", "In our tests the cohesive energies of 22 transition metals missed by 0.4 eV per atom on average, and a compound carries its elements' errors in proportion.", "In our tests the cohesive energies of Th to Cm missed by up to 1 eV per atom.", "The density takes Pu's mass number as 244.", "The states at the Fermi level are averaged over about 0.1 eV.", "Our list of phases has no other structure of this formula, so none was compared.", "r²SCAN puts grey tin, the reference for Sn, about 0.1 eV per atom too far below white tin, the metal (against the real difference in Mehl et al., arXiv:2010.07168). So a metal's formation energy can be about 0.1 eV too high for each Sn atom, as our fit to measured intermetallics also finds, with a wide scatter. That changes its energy above the hull only where elemental Sn is a competing phase.", "A partly filled 5f shell has several states in r²SCAN, and a calculation can end in one that is up to 0.1 eV per atom above the lowest, with another gap and another ranking of the magnetic orders. In our tests, r²SCAN's volumes for metals with moments on plutonium ran from 6% too small to 10% too large.", "The moments on plutonium are the spins alone, without the orbital moment, which opposes the spin and is usually as large or larger. The real moments on plutonium, and their order, may be quite different, and in many such metals they vanish. With five 5f electrons plutonium's real moment is about 1 μB at most, and with six it is zero, so a larger spin here doesn't mean a larger real moment.", "Plutonium has no stable isotope, so this crystal is radioactive.", "DFT can miss strong correlation in the 5f bands of plutonium, so the real states at the Fermi level may be quite different.", "r²SCAN can give a metal moments that are too large, or that the real one lacks, and can choose the wrong order."], "caution": "Some of these results are doubtful; see the notes after them.", "structure": {"cell": {"a": 7.754, "c": 3.776}, "sites": [["Pu", "4g", 0.1757, 0.6757, 0], ["Pt", "4h", 0.3713, 0.8713, 0.5], ["Sn", "2b", 0, 0, 0.5]], "relaxed_in": "r²SCAN", "before_relaxation": {"source": "a calculated one from the Materials Project", "space_group": "P4/mbm", "cell": {"a": 7.741, "c": 3.788}, "sites": [["Pu", "4g", 0.1755, 0.6755, 0], ["Pt", "4h", 0.3721, 0.8721, 0.5], ["Sn", "2b", 0, 0, 0.5]]}}, "values": {"formation_energy_eV_per_atom": -0.983, "energy_above_hull_meV_per_atom": 12, "cohesive_energy_eV_per_atom": 5.2, "band_gap_eV": 0.0, "states_at_fermi_level_per_eV_per_atom": 1.18, "unenhanced_sommerfeld_coefficient_mJ_per_K2_per_mol_of_atoms": 2.77, "density_g_per_cm3": 14.59, "volume_Å3_per_atom": 22.7, "magnetic_order": "antiferromagnetic", "kind_of_order_is_decided_in_this_method": true, "net_moment_μB_per_formula_unit": 0.0, "formation_energy_with_spin_orbit_eV_per_atom": -0.962, "band_gap_with_spin_orbit_eV": 0.0, "states_at_fermi_level_with_spin_orbit_per_eV_per_atom": 1.42, "dimensions_of_bonding": 3, "is_polar": false, "nearest_neighbours_Å": {"Pt–Pt": 2.82, "Pu–Pt": 2.86, "Pt–Sn": 3.05}, "neighbours": {"Pu": "6 Pt (2 at 2.86 and 4 at 3.04 Å) and 4 Sn at 3.43 Å", "Pt": "1 Pt at 2.82 Å, 6 Pu (2 at 2.86 and 4 at 3.04 Å) and 2 Sn at 3.05 Å", "Sn": "4 Pt at 3.05 Å and 8 Pu at 3.43 Å"}, "shortest_distances_of_other_pairs_Å": {"Pu–Pu": 3.78, "Sn–Sn": 3.78}, "lowest_mixture_of_other_formulas": [{"formula": "PuPtSn", "space_group": "P-62m", "share_of_atoms": 0.6, "formation_energy_eV_per_atom": -0.953, "structure_is_by_analogy": true}, {"formula": "PuPt", "space_group": "Cmcm", "share_of_atoms": 0.4, "formation_energy_eV_per_atom": -1.059, "structure_is_from": "the Materials Project"}], "energy_above_that_mixture_meV_per_atom": 12}, "notes_on_the_results": {"notes": ["The formation energy is relative to distorted δ-Pu (not its usual form, antiferromagnetic in r²SCAN, unlike the real metal), fcc Pt and grey Sn.", "The relaxed crystal is itself among the listed phases, one from the Materials Project, and the Materials Project or the COD lists a sample in its space group.", "Spin–orbit coupling's change in the states at the Fermi level is so large that it may come from a sharp peak in the density of states, and is then unreliable."]}, "run_times": {"relaxation_and_ground_state": ["r²SCAN single point, 4 runs (10 atoms, spin-polarised): from 31 s (54 k-points) to 3.1 min (192 k-points, light settings) on 4 vCPUs (AMD EPYC), summing to 6.3 min.", "r²SCAN single point, 10 runs (spin-polarised): from 34 s (20 atoms, 96 k-points, light settings) to 2.8 min (20 atoms, 256 k-points) on 16 vCPUs (AMD EPYC), summing to 13 min.", "r²SCAN relaxation, 2 runs (spin-polarised): 2.0 min (10 atoms, 160 k-points, 6 steps) and 2.6 min (20 atoms, 96 k-points, 5 steps) on 16 vCPUs (AMD EPYC).", "r²SCAN single point with band energies (20 atoms, 256 k-points, bands at 91 k-points, spin-polarised): 2.8 min on 16 vCPUs (AMD EPYC).", "r²SCAN single point with density of states (20 atoms, 45 k-points, 360-point k-mesh for the density of states, spin-polarised): 55 s on 16 vCPUs (AMD EPYC).", "r²SCAN+SOC single point with density of states (20 atoms, 45 k-points, 360-point k-mesh for the density of states): 20 min on 16 vCPUs (AMD EPYC).", "Together these used 12 vCPU-hours."]}}